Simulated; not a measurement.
{"formula": "Y2Pd12As7", "space_group": "P-3", "property": "Bader charges", "method": {"name": "r²SCAN, with Bader's analysis of the density", "program": "our DFT code", "known_error": "In our tests on over 100 crystals, our DFT code's and VASP's mean charges of an element differed by 0.01 e in the median, and by about 0.3 e at most, in perchlorates, where our DFT code's match a calculation with all the electrons."}, "notes": ["Sites are numbered by element in the order of the structure's list, and are given only where an element's atoms differ by 0.05 e or more.", "A Bader charge is not an oxidation state: in a salt it's usually smaller, and in an alloy it also counts how the atoms share the space.", "Our own script averages the atoms' charges, and gives any maximum of the density on a bond between two like atoms of a non-metal or metalloid to those atoms.", "Electrons between the atoms, as in an electride, count as an atom's unless the density has a maximum there."], "values": {"mean_charges_e": {"Y": 1.79, "Pd": -0.19, "As": -0.19}, "charges_of_unlike_sites_e": {"Pd1": -0.31, "Pd2": -0.07, "As1": 0.2, "As2": -0.26}, "mean_basin_volumes_Å3": {"Y": 15.8, "Pd": 17.0, "As": 17.0}}, "structure": {"cell": {"a": 10.047, "c": 4.051}, "sites": [["Y", "2d", "1/3", "2/3", 0.2524], ["Pd", "6g", 0.0621, 0.4396, 0.7508], ["Pd", "6g", 0.1107, 0.2527, 0.271], ["As", "1a", 0, 0, 0], ["As", "6g", 0.1192, 0.7066, 0.7554]], "relaxed_in": "r²SCAN", "starting_structure": "a calculated one from the Alexandria database"}, "ground_state": {"method": "r²SCAN", "program": "our DFT code", "energy_above_hull_meV_per_atom": 10, "magnetic_order": "none"}, "run_times": {"this_property": ["Our DFT code, r²SCAN single point with Bader charges (21 atoms, 300 k-points): 51 s on 16 vCPUs (Intel Xeon)."]}}